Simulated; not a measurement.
{"formula": "InAlTe3", "space_group": "P2_1/c", "property": "electric field gradients and quadrupole couplings", "method": {"name": "r²SCAN+rVV10", "program": "dft", "known_error": "In our tests on 74 crystals, 83 quadrupole couplings of various elements lay typically 10% from the measured ones, and within 25% four times in five, though small ones can be far off."}, "notes": ["The gradients are for atoms at rest. Vzz is the tensor's principal value of largest size. A coupling is the size of eQVzz/h, for the isotope's tabulated quadrupole moment Q (Stone, IAEA, INDC(NDS)-0833, 2021). A site's number counts its element's sites in the structure's order.", "Spin–orbit coupling is left out, which can move the gradients at and beside In and Te. In our tests it moved some heavy elements' by next to nothing, and Bi's in Bi₂Se₃ by over half.", "The remaining notes are on the crystal's structure and ground state.", "Without spin–orbit coupling, a narrow gap in r²SCAN+rVV10 of a compound of Sb, Te, Hg or Tl can be too wide as well as too narrow.", "With spin–orbit coupling a gap in r²SCAN+rVV10 is usually too narrow, so it needn't be nearer the real one than the gap without."], "caution": "Some of these results are doubtful; see the notes after them.", "structure": {"cell": {"a": 7.444, "b": 8.14, "c": 13.379, "beta": 123.32}, "sites": [["In", "4e", 0.074, 0.2452, 0.4971], ["Al", "4e", 0.2849, 0.5317, 0.859], ["Te", "4e", 0.0975, 0.0447, 0.6772], ["Te", "4e", 0.2728, 0.547, 0.661], ["Te", "4e", 0.4464, 0.2485, 0.4815]], "relaxed_in": "r²SCAN+rVV10", "starting_structure": "a calculated one from the Alexandria database"}, "values": {"sites": {"In": {"Vzz_1e21_V_per_m2": -5.19, "asymmetry": 0.55, "isotope": "115In", "quadrupole_coupling_size_MHz": 96.9, "highest_NQR_line_MHz": 15.7}, "Al": {"Vzz_1e21_V_per_m2": 0.79, "asymmetry": 0.62, "Vzz_axis": "at 87° to its shortest bond (to Te)", "isotope": "27Al", "quadrupole_coupling_size_MHz": 2.8, "highest_NQR_line_MHz": 0.79}, "Te1": {"Vzz_1e21_V_per_m2": 21.9, "asymmetry": 0.89}, "Te2": {"Vzz_1e21_V_per_m2": -28.1, "asymmetry": 0.73}, "Te3": {"Vzz_1e21_V_per_m2": -14.0, "asymmetry": 0.91}}}, "ground_state": {"method": "r²SCAN+rVV10", "program": "dft", "energy_above_hull_meV_per_atom": 33, "magnetic_order": "none"}, "notes_on_the_results": {"notes": ["By Löwdin's projections, Al's p orbital along the axis of Vzz holds 0.59 electrons, and the two across it 0.62 each on average. These counts move charge from anions to cations, so they compare only between sites with like neighbours, and to about 0.03 electron. In our tests an imbalance of under 0.2 electron followed the gradient poorly.", "Where the asymmetry is near 1, Vzz's sign and axis say little.", "The remaining notes are on the crystal's structure and ground state.", "Another structure of this formula, one from our own calculations in space group Cc, lies 32 meV per atom below the crystal."]}, "run_times": {"this_property": ["r²SCAN+rVV10 single point with electric field gradients (20 atoms, 60 k-points): 21 s on 16 vCPUs (AMD EPYC).", "r²SCAN+rVV10 single point (20 atoms, 60 k-points): 24 s on 16 vCPUs (AMD EPYC).", "Together these used 12 vCPU-minutes."]}}